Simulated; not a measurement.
{"formula": "LaGaO3", "space_group": "Pm-3m", "property": "electronic permittivity and Born charges", "method": {"name": "HSE06 perturbation theory, with the ions held, on the structure from r²SCAN", "program": "dft", "known_error": "In our tests of HSE06 on 19 crystals without moments, the electronic permittivity was typically 2% from the measured one, and at worst 35% too low."}, "notes": ["The indices and the reflectance, at normal incidence, hold well below the gap and above the vibrations, and the polarisability is by Clausius and Mossotti's relation.", "Tensors have x along a and y in the plane of a and b, and a Born tensor is that of the atom at its site's listed position, with a row for each direction of the field.", "The structure's stability wasn't tested in HSE06.", "The remaining notes are on the crystal's structure and ground state.", "The gap in r²SCAN is typically 20 to 30% too narrow, by our tests."], "structure": {"cell": {"a": 3.878}, "sites": [["La", "1a", 0, 0, 0], ["Ga", "1b", 0.5, 0.5, 0.5], ["O", "3c", 0, 0.5, 0.5]], "relaxed_in": "r²SCAN", "starting_structure": "a calculated one from the Materials Project"}, "values": {"electronic_permittivity": 4.47, "refractive_index": 2.12, "principal_refractive_indices": [2.115, 2.115, 2.115], "birefringence": 0.0, "reflectance_below_the_gap": 0.128, "electronic_polarisability_Å3_per_formula_unit": 7.47, "electronic_permittivity_tensor": [[4.47, 0, 0], [0, 4.47, 0], [0, 0, 4.47]], "born_charges_e": [{"site": "La", "mean": 4.4}, {"site": "Ga", "mean": 3.25}, {"site": "O", "mean": -2.55, "tensor": [[-2.81, 0, 0], [0, -2.42, 0], [0, 0, -2.42]]}]}, "ground_state": {"method": "r²SCAN", "program": "dft", "energy_above_hull_meV_per_atom": 40, "magnetic_order": "none"}, "notes_on_the_results": {"notes": ["The remaining notes are on the crystal's structure and ground state.", "The crystal lies 40 meV per atom above another structure of this formula, a measured one (COD 1526869) in space group Pnma."]}, "run_times": {"this_property": ["HSE06 single point (5 atoms, 54 k-points): 7 s on 16 vCPUs (AMD EPYC).", "HSE06 DFPT permittivity and Born charges with their ground state (5 atoms, 54 k-points, 96-point k-mesh for the field's response in a reduced basis, 3×3×3 k-mesh for the exact exchange in that response): 43 s on 16 vCPUs (AMD EPYC).", "Together these used 13 vCPU-minutes."]}}